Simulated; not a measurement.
{"formula": "Ca2MgSb2", "space_group": "P2_1/c", "property": "refractive index and optical absorption", "method": {"name": "r²SCAN+rVV10 by independent particles, moved to HSE06's gap, without excitons, local fields, phonons or spin–orbit coupling", "program": "dft", "known_error": "In our tests on 54 crystals with direct gaps over 1.2 eV, it missed the refractive index measured below the gap by 3% on average, while Abbe numbers were about a quarter too high, and absorption near the edge was often only half the measured."}, "notes": ["If p, d or f levels of Sb form a band edge, spin–orbit coupling mixes them, which can brighten a weak or forbidden transition, though not one that parity forbids, and can shrink the spread between polarisations.", "The onsets share the error of HSE06's gap. In our tests on 150 semiconductors to which it gave 1 to 4 eV, HSE06 missed the measured gap by 0.3 eV on average, and was up to about 1 eV too narrow in ionic ones.", "The remaining notes are on the crystal's structure and ground state.", "Without spin–orbit coupling, a narrow gap in r²SCAN+rVV10 of a compound of Sb, Te, Hg or Tl can be too wide as well as too narrow.", "With spin–orbit coupling a gap in r²SCAN+rVV10 is usually too narrow, so it needn't be nearer the real one than the gap without."], "caution": "Some of these results are doubtful; see the notes after them.", "values": {"refractive_index_at_long_wavelengths": 3.04, "electronic_permittivity": 9.25, "refractive_index_at_589_nm": 3.85, "refractive_index_at_589_nm_by_polarisation": {"at 41° from a": 3.82, "at 38° from c": 3.86, "along b": 3.87}, "birefringence_at_long_wavelengths": 0.039, "birefringence_at_589_nm": 0.055, "abbe_number": null, "onset_of_direct_absorption_at_1_per_μm_eV": 1.98, "onset_above_band_gap_eV": 0.64, "onset_of_direct_absorption_at_10_per_μm_eV": 2.35, "direct_absorption_at_589_nm_per_μm": 2.9, "efficiency_of_an_ideal_solar_cell_0.5_μm_thick_by_direct_absorption_percent": 16.4}, "structure": {"cell": {"a": 9.492, "b": 8.151, "c": 7.705, "beta": 92.82}, "sites": [["Ca", "4e", 0.0881, 0.2507, 0.0111], ["Ca", "4e", 0.3395, 0.7037, 0.4881], ["Mg", "4e", 0.377, 0.087, 0.3411], ["Sb", "4e", 0.1255, 0.5681, 0.7519], ["Sb", "4e", 0.3781, 0.0905, 0.723]], "relaxed_in": "r²SCAN+rVV10", "starting_structure": "a calculated one from the Alexandria database"}, "ground_state": {"method": "r²SCAN+rVV10", "program": "dft", "energy_above_hull_meV_per_atom": 27, "magnetic_order": "none"}, "notes_on_the_results": {"notes": ["Every transition is moved up by 0.23 eV, which makes the least direct gap 1.34 eV, as in HSE06. That is also its band gap.", "The transition across r²SCAN+rVV10's least direct gap, at Γ, is forbidden or nearly so: its Kane energy 2|p|²/m is under 0.01 eV. The first transition at that point whose mean Kane energy is 1 eV or more lies 0.71 eV higher.", "Direct absorption that is under 1 per μm, but can still matter in a thick piece, begins at the least direct gap of 1.34 eV.", "Some polarisation reaches 1 per μm at 1.95 eV, and at 2.07 eV all of them do, a spread of 0.12 eV. The first polarisation lies along b and the last at 13° from c, 90° apart.", "Up to 8 eV, the mean ε₂, smoothed by 0.1 eV, has a peak of 19 at 3.6 eV.", "Light of 589 nm lies above the direct gap, so the index there is the real part of a complex one, which we haven't tested and which can change fast with the wavelength. The mean index rises by 0.6159 from 656 to 486 nm, for an Abbe number of 4.6, which doesn't count, since the crystal absorbs at or near those wavelengths.", "Sunlight (AM1.5G) offers 35.0 mA/cm² above the band gap of 1.34 eV, of which a film 500 nm thick on a mirror, with no reflection at its front, absorbs 17.4. With only the radiative loss of a perfect absorber with that gap, a film's efficiency would be 16.4%.", "Spin–orbit coupling, which is left out, narrows the least direct gap by 0.15 eV, and may move the onsets by as much. The absorption at 589 nm could then be much stronger.", "The remaining notes are on the crystal's structure and ground state.", "The crystal lies 27 meV per atom above another structure of this formula, one from OQMD in space group Cmc2_1."]}, "run_times": {"this_property": ["HSE06 single point with band energies (20 atoms, 36 k-points, bands at 2 k-points): 33 s on 32 vCPUs (AMD EPYC).", "r²SCAN+rVV10 single point with independent-particle optics (20 atoms, 36 k-points, 265 bands, k·p interpolation between the k-points): 56 s on 16 vCPUs (AMD EPYC).", "r²SCAN+rVV10 single point with independent-particle optics (20 atoms, 36 k-points, 1 k-point for the optics, 72 empty bands): 22 s on 16 vCPUs (AMD EPYC).", "Together these used 38 vCPU-minutes."]}}